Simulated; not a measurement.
{"formula": "PbDyCuSe3", "space_group": "Pnma", "property": "lattice thermal conductivity", "of": {"temperature_K": 300}, "method": {"name": "the phonons' Boltzmann equation with three-phonon, four-phonon and isotope scattering, and wave-like tunnelling between branches, on forces from r²SCAN", "program": "Our DFT code, phono3py 4.13 and FourPhonon 1.3, with our own scripts for the force constants", "known_error": "In our tests near 300 K, some in PBEsol, crystals that were too anharmonic for this method or had imaginary modes came out at 0.3 to 4 times the measured value."}, "notes": ["The crystal is taken as perfectly ordered, and any mixing of its elements on one kind of site, as in a solid solution, would usually lower the conductivity, and greatly if their masses differ widely.", "Wavevectors q are in the reciprocal axes of the conventional cell.", "The vibrations are calculated without spin–orbit coupling, which can shift them with such heavy atoms.", "Our tests of these vibrations against measurement had no crystal with a partly filled 4f shell in the core.", "The remaining notes are on the crystal's structure and ground state.", "Dy is calculated as trivalent, with its 4f electrons held in the core, so their moment and levels are left out. Its PAW file is pslibrary's, regenerated with an added f projector that was set by agreement with VASP.", "r²SCAN puts Cu's and Ag's filled d levels too high, so such a compound's gap is typically 0.6 to 1.1 eV too narrow, and can close.", "With spin–orbit coupling a gap in r²SCAN is usually too narrow, so it needn't be nearer the real one than the gap without.", "The ground state's values with spin–orbit coupling are our DFT code's without it, plus the changes that VASP finds in r²SCAN, since our DFT code can't add it with our PAW files that hold 4f electrons in the core."], "caution": "Some of these results are doubtful; see the notes after them.", "structure": {"cell": {"a": 10.607, "b": 4.05, "c": 13.555}, "sites": [["Pb", "4c", 0.2219, 0.25, 0.004], ["Dy", "4c", 0.4795, 0.25, 0.2427], ["Cu", "4c", 0.2643, 0.25, 0.7215], ["Se", "4c", 0.0893, 0.25, 0.6066], ["Se", "4c", 0.2334, 0.25, 0.3293], ["Se", "4c", 0.453, 0.25, 0.6156]], "relaxed_in": "r²SCAN", "starting_structure": "a calculated one from the Materials Project"}, "values": {"conductivity_W_per_m_K": null}, "ground_state": {"method": "r²SCAN", "program": "our DFT code", "energy_above_hull_meV_per_atom": 0, "magnetic_order_without_4f_moments": "none"}, "notes_on_the_results": {"notes": ["The conductivity isn't settled, since at 300 K the calculated widths of its phonons are on average 8.7% of their frequencies, and we trust this perturbation theory only up to 8%. Without four-phonon scattering, whose calculated rates are unsure once they are so high, the mean width would be 5.1%. The fitted force constants give no imaginary phonon.", "The solution itself came to 0.41 W/(m K), as a mean over directions. That and the figures below may be far off, and count as no values. In our tests, crystals that were too anharmonic mostly came out at 0.4 to 0.9 times their measured conductivities, but CuI at 4 times. The force constants were fitted to the forces in 58 randomly displaced supercells, with Born charges found by perturbation theory in our DFT code with r²SCAN.", "By direction, the solution came to 0.42 W/(m K) along a, 0.58 along b and 0.22 along c.", "The heat capacity is 1.66 MJ/(m³ K). In displacements as large as classical thermal motion's, the cubic forces are 23% of the harmonic ones. The strongest bonds set that figure, which says little of a loosely held atom. Over all the modes, most of which carry little heat, the phonons' widths are on average 8.7% of their frequencies, and would be 5.1% without four-phonon scattering. Four-phonon collisions make 27% of the scattering of those that carry the heat.", "Half of the heat is carried by phonons below 47 cm⁻¹, and nine tenths below 109, in a spectrum that reaches 201. Half is carried by free paths of over 1.6 nm, in modes that hold 4.3% of the heat capacity. Half is carried by phonons that are faster than 1.2 km/s, and half by those that live longer than 1.4 ps. These medians follow whichever modes still carry the heat, so more scattering can raise them. Those figures are of the mean over directions. In the worst one, half of the heat is carried by modes that hold 0.17% of the heat capacity, and the carriers' velocities have a median component that way of 0.93 km/s, and their lifetimes a median of 3.7 ps. In the best, those are 3.3%, 0.98 km/s and 1.3 ps.", "By frequency, in steps of 20 cm⁻¹ from zero, the shares of the heat are 17, 26, 17, 10, 15, 6, 3 and 3%, with 4% above 160. By branch, counted from the lowest at each wavevector, the first 6 carry 9, 10, 2, 2, 4 and 7%, and the other 66 together 66%.", "These are the 8 modes with the largest shares of the heat on this mesh of 325 wavevectors, each with its number of equivalent wavevectors, its frequency, speed and lifetime, and their joint share: branch 6 at q = (1/5, 0, 0), ×2, 20 cm⁻¹, 2.5 km/s, 16 ps, 3.6%; branch 2 at q = (1/5, 0, 1/5), ×4, 13 cm⁻¹, 1.5 km/s, 20 ps, 2.6%; branch 7 at q = (0, 1/13, 1/5), ×4, 29 cm⁻¹, 3.1 km/s, 4.1 ps, 2.4%; branch 2 at q = (0, 1/13, 0), ×2, 13 cm⁻¹, 2.0 km/s, 12 ps, 1.8%; branch 1 at q = (1/5, 1/13, 1/5), ×8, 17 cm⁻¹, 1.5 km/s, 6.6 ps, 1.6%; branch 1 at q = (0, 0, 1/5), ×2, 7 cm⁻¹, 1.4 km/s, 29 ps, 1.5%; branch 2 at q = (0, 0, 1/5), ×2, 9 cm⁻¹, 1.6 km/s, 19 ps, 1.2%; branch 1 at q = (1/5, 0, 0), ×2, 9 cm⁻¹, 1.5 km/s, 15 ps, 1.2%. The modes nearest Γ also stand for the longer waves that the mesh misses, so their shares, and those of the lowest frequencies, depend on the mesh. The four-phonon rates are sampled at random, so the lifetime and share of a mode that is scattered mostly that way can be far off.", "It would be 38% higher without four-phonon scattering, the same with one isotope of each element, and 1% lower by relaxation times, which treat every collision as resisting the flow. Tunnelling between modes gives 42% of it, or 0.17 W/(m K), which is left out of the shares of the heat above. Our own correction for the longest sound waves, which phono3py's mesh samples poorly, gives 5% of the conductivity. In grains of 100 nm, whose walls scatter every phonon, it is 0.39 W/(m K), or 95% as much. That includes 0.17 W/(m K) of tunnelling, which was calculated again with the walls' scattering added to the modes' widths. Of the heat in those grains, tunnelling aside, half is carried below 50 cm⁻¹ and nine tenths below 111, and the lowest three branches carry 18%. With tunnelling, the conductivity within such a grain is 0.40 W/(m K) along a, 0.57 along b and 0.20 along c. Tunnelling isn't calculated again for the mean values without four-phonon scattering and with one isotope of each element, but is held at 0.17 W/(m K).", "By the fitted force constants, the lowest optical mode at Γ is 15 cm⁻¹, moving the atoms mostly along b, with 96% of its kinetic energy on Pb; and the lowest mode of the waves that double the cell, at q = (0, 0, 1/2), is 15 cm⁻¹, moving the atoms mostly along b, with 93% of its kinetic energy on Pb. Under 40 cm⁻¹ the fit can be off by tens of cm⁻¹, and can hide a weak instability. A mode can be low because its atoms are heavy, so these shares needn't show which atom is held most loosely.", "At 300 K its phonons are strongly damped. Heat then also shifts their frequencies, which is left out, and can change the value by a third or more. The 4f levels of Dy, which scatter phonons and hold heat in a real crystal, are left out.", "A separate calculation of its harmonic spectrum, by frozen waves, found no imaginary mode at its own wavevectors.", "The remaining notes are on the crystal's structure and ground state.", "The ground state's band edges weren't searched for again with spin–orbit coupling, so its gap with that may be too wide."]}, "run_times": {"this_property": ["Drawing of randomly displaced supercells: 2 s on 4 vCPUs (Intel Xeon).", "Our DFT code, r²SCAN single point, 62 runs: from 23 s (120 atoms, 2 k-points) to 6.7 min (120 atoms, 12 k-points) on 16 vCPUs, summing to 97 min.", "Our DFT code, r²SCAN DFPT permittivity and Born charges with their ground state (24 atoms, 32 k-points, 224-point k-mesh for the field's response in a reduced basis): 25 min on 32 vCPUs (Intel Xeon).", "phono3py and FourPhonon, phonon Boltzmann transport with three-phonon scattering and randomly sampled four-phonon processes, after a fit of force constants to given forces (24 atoms, 325 three-phonon q-points): 11 min on 16 vCPUs (AMD EPYC).", "Together these used 42 vCPU-hours."]}}